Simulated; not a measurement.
{"fragment": "CHOH", "formula": "CH2O", "covered_by": "CO*, 8 in the cell, or 7.1 a nm²", "face": "Mo(110)", "about": "Part of a network of reactions for the thermal atomic layer deposition of Mo on itself. The slab was cut from the crystal at rev-vdW-DF2's lattice (a = 3.149 Å), and is 6.7 Å thick, with its lowest 50% of atoms held. In rev-vdW-DF2's tests of this slab with Cl, CO and an adatom, a finer k-mesh than the energies' moved an energy of adsorption by up to 0.03 eV (1.5%), a wider cell (where the site was the same) by 0.02 eV (0.8%), and more held layers by 0.02 eV (0.9%), where the percentages are of those energies' mean size. ", "method": "Plane-wave PAW DFT in our DFT code. rev-vdW-DF2 made the structures and vibrations, from starts that learned potentials proposed, and r²SCAN+rVV10, optB88-vdW and RPBE are single points on those structures. optB88-vdW is close kin to rev-vdW-DF2, so their agreement shows little. RPBE has no dispersion, so it binds large fragments too weakly, to the slab and to each other. A star marks what is adsorbed. Energies are electronic, with no zero-point energy unless they say so. PET-MAD ran with D3 dispersion. The slab is Mo64, with its lowest 32 atoms held, in a cell of 1.12 nm² by 22.5 Å, with a dipole correction. Its k-mesh is 2×2 shifted for structures and 3×3 for energies, which are extrapolated from a Gaussian smearing of 0.2 eV. Each energy had a search for lower electronic states. rev-vdW-DF2's also tested for a magnet, and the other methods have spin only where it found one. In a bond or a structure the slab's atoms are marked (s) and the layer's (l), and z is from the slab's highest atom under the layer alone. Atoms count as bonded within 1.22 times the sum of their covalent radii plus 0.1 Å, and hollows of different stacking aren't told apart. Wavenumbers are with the slab held still, so by the reduced mass the stretch of a bond to one of its atoms is too low, by up to about half where that atom is much the lighter. The layer is held still too, so the stretch of a heavy atom's bond to one of its light atoms can be several times too low. The layer's copies are spectators, and whatever the equation names is added to them. Every structure has that same count, which stay whole on the slab but are arranged anew, and its energy is taken against the layer alone, as its own search arranged it, which needn't be the lowest way. What is added can squeeze the spectators into the rest of a small cell, which can cost more than on a wide face at this coverage. Only a metal atom that is added, bare or in a complex, may bond to spectators, and not if one of its ligands is their like. Any other bond to one counts as another species, and so as another step. Whether such a layer would form, or last at a process's temperature, isn't tested here.", "the_layer_alone_in_rev-vdW-DF2": {"copies_by_their_bonds": {"C to 3 Mo": 8}}, "known_errors": ["Against 9 binding energies of H, O and small molecules on Ru, Rh and Ir, derived from measurements, the mean absolute error was 0.33 eV (29% of the mean size) in rev-vdW-DF2, 0.49 (43%) in r²SCAN+rVV10, 0.33 (29%) in optB88-vdW and 0.29 (25%) in RPBE. In rev-vdW-DF2, all of them were too strong. RPBE's error is mostly that of NH₃ and two alkanes, which it binds too weakly or not at all. In rev-vdW-DF2, 7 differences between them of over 0.2 eV (0.61 on average) were 25% off, and 100% had the right sign. So rev-vdW-DF2 missed our pass mark (0.2 eV and 25%, with differences under 50% off and 85% right in sign). Trends between faces are barely tested. No measured case had a halogen, a precursor or a large ligand, or was on Mo or a compound.", "That check is of clean faces. Among spectators only two values were checked, water's binding among O on Ru and CO's barrier to burning among O on Rh (with 0.44 of a layer, against the measured 0.5), and the mean absolute error was 0.18 eV (20% of the mean size) in rev-vdW-DF2, 0.33 (37%) in r²SCAN+rVV10, 0.18 (21%) in optB88-vdW and 0.27 (30%) in RPBE. These are too few for a pass.", "A lower arrangement may exist. A fragment that is no step's reactant has seldom had such a start.", "Of 161 random states and tops on covered faces, a search twice as long from another seed found one lower by over 0.1 eV for 29 (18%), by 1.12 eV at most, and only a higher one for 25. It found one for 1 of the 2 that had none.", "In 14 random cases with no spin in the narrower cells, VASP's r²SCAN+rVV10 gave the saddles' heights over their two ends within 0.008 eV of this program's on average (1.0% of their mean size), and 0.04 eV at worst."], "search": "The learned potential PET-MAD relaxed 72 starts, and then 32 changes to the lowest. Some were set aside, as it broke up (3 starts); it bonded to a spectator (1 start). Another learned potential relaxed the lowest again. DFT relaxed 5 of the proposed structures.", "reaction": "CH4(g) + H2O(g) → CHOH* + 2 H2(g)", "its_energy_eV": {"covered": {"rev-vdW-DF2": 1.14, "r²SCAN+rVV10": 1.12, "optB88-vdW": 1.1, "RPBE": 2.16, "range": "1.06 eV, 77% of their mean size (0.04 eV without RPBE)", "signs": "agree"}, "clean": {"rev-vdW-DF2": 0.97, "r²SCAN+rVV10": 1.02, "optB88-vdW": 0.99, "RPBE": 1.75}}, "rise_from_the_clean_face_eV": {"rev-vdW-DF2": 0.18, "r²SCAN+rVV10": 0.09, "optB88-vdW": 0.11, "RPBE": 0.41, "range": "0.32 eV, 162% of their mean size (0.09 eV without RPBE)", "signs": "agree"}, "in_rev-vdW-DF2": {"bonded": "C to 3 Mo; O to 1 Mo", "bonded_on_the_clean_face": "C to 3 Mo; H to 1 Mo; O to 1 Mo", "bonds_to_the_slab_Å": {"C1–Mo(s)": [2.15, 2.22, 2.36], "O3–Mo(s)": [2.26]}, "own_bonds_Å": {"C1–H2": 1.11, "C1–O3": 1.46, "O3–H4": 0.98}, "bader_charge_e": -0.59, "bader_charges_e": {"C1": -0.27, "H2": 0.1, "O3": -1.02, "H4": 0.59}, "work_function_eV": {"the_layer_alone": 6.35, "with_it": 5.95}, "wavenumbers_cm-1": "165 208 279 342 458 558 667 822 1083 1212 2895 3477", "to_the_nearest_spectators_Å": ["H4–O(l) 2.34", "H2–O(l) 2.51", "H2–O(l) 2.63"], "structure_Å": "C1 0.00 0.00 1.41; H2 -0.88 0.03 2.08; O3 1.12 -0.62 2.10; H4 0.82 -1.37 2.66; Mo(s) 1.26 -1.00 -0.12; Mo(s) 0.34 1.56 -0.03; Mo(s) -1.52 -0.94 -0.14; O(l) 0.76 -3.71 2.79; O(l) -1.97 2.28 2.29; O(l) -2.44 -2.02 2.63"}, "doubts": ["Some of these results are doubtful; see the notes after them."], "notes_on_the_results": {"doubts": ["In rev-vdW-DF2 1 of 5 starts of CHOH* on the clean face didn't stay as they were. The lowest of those became COH* + H*, 0.67 eV below the given state, which may be short-lived."]}, "run_times": ["a search for a fragment's layers with the learned potential PET-MAD (104 atoms): 2,762 s on 16 vCPUs (AMD EPYC).", "anneals by molecular dynamics, and relaxations with a learned potential, and not DFT (80 atoms): 121 s on one shared H100.", "relaxations with a learned potential, and not DFT, 2 runs (80 to 84 atoms): 1 s each on one shared H100.", "rev-vdW-DF2 relaxation of a slab in our DFT code, 9 runs (80 to 84 atoms): 62 to 1,400 s each on 16 vCPUs (AMD EPYC, Intel Xeon).", "rev-vdW-DF2 single point on a slab in our DFT code, with a search for lower electronic states, 3 runs (80 to 84 atoms): 67 to 615 s each on 16 vCPUs (AMD EPYC, Intel Xeon).", "a search for a fragment's poses with the learned potential PET-MAD (68 atoms): 107 s on 16 vCPUs (AMD EPYC).", "a search for a fragment's poses among spectators with the learned potential PET-MAD (84 atoms): 516 s on 16 vCPUs (AMD EPYC).", "r²SCAN+rVV10 single point on a slab in our DFT code, with a search for lower electronic states, 2 runs (80 to 84 atoms): 118 to 152 s each on 16 vCPUs (AMD EPYC).", "optB88-vdW single point on a slab in our DFT code, with a search for lower electronic states, 2 runs (80 to 84 atoms): 42 to 43 s each on 16 vCPUs (AMD EPYC).", "RPBE single point on a slab in our DFT code, with a search for lower electronic states, 2 runs (80 to 84 atoms): 37 to 44 s each on 16 vCPUs (AMD EPYC).", "rev-vdW-DF2 force constants of an adsorbate by finite differences in our DFT code (84 atoms): 514 s on 16 vCPUs (AMD EPYC)."]}